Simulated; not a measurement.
{"formula": "Ba4RhSbO8", "space_group": "Cmmm", "property": "point defect", "of": {"defect": "interstitial H"}, "method": {"name": "r²SCAN supercell at one k-point, searched from several starting structures in PBEsol, relaxed in VASP, given its energies by single points in our DFT code, corrected for its size, and set against HSE06's band edges", "program": "VASP 6.6.1 for the supercells' structures, with our DFT code for their energies, our DFT code for the band edges and the permittivity, and pydefect 0.10.1 for the correction", "known_error": "Hydrogen's levels were 0.07 eV from measured ones on average in eight semiconductors; formation energies were 0.5 eV off for Schottky and Frenkel pairs, nearly all in halides, and a like calculation of neutral oxygen vacancies was 0.8 eV off. All those tests but the oxygen vacancies' had VASP's energies for the supercells, and not our DFT code's. The cells weren't relaxed again in our DFT code, which would usually change the energies only slightly."}, "notes": ["Charges from +1 to −1 were calculated, in a supercell of 84 atoms whose images lie 11.5 Å apart. There, at one mean-value k-point, away from Γ, VASP relaxed twelve defect structures with PBEsol, and then, with r²SCAN, the best at each charge that the defect held. A relaxation stops, often at its first step in the second functional, once it is predicted to gain under 4 meV more in the first or 8 meV in the second, and that gain is counted. One that runs out of steps may have up to 50 meV left. The size correction (after Kumagai and Oba) uses a static permittivity of 12.8 to 15.8 by axis.", "Only its likeliest places were calculated, so a lower one may have been missed. Only the nearest neighbours are listed, so longer bonds may be left out."], "caution": "Some of these results are doubtful; see the notes after them.", "structure": {"cell": {"a": 5.76, "b": 13.321, "c": 5.76}, "sites": [["Ba", "4i", 0, 0.3535, 0], ["Ba", "4j", 0, 0.144, 0.5], ["Rh", "2a", 0, 0, 0], ["Sb", "2c", 0.5, 0, 0.5], ["O", "4i", 0, 0.158, 0], ["O", "4j", 0, 0.3509, 0.5], ["O", "8o", 0.2535, 0, 0.2576]], "relaxed_in": "r²SCAN", "starting_structure": "a guess, made by putting other elements into another crystal's structure, and relaxing or resizing it with learned potentials"}, "values": {"host_band_gap_eV": 1.84, "stable_charges": [1, 0], "further_charges_may_be_stable": true, "transition_levels": [{"charges": "+1/0", "above_valence_band_eV": null, "below_conduction_band_eV": null}], "formation_energy_with_fermi_level_at_valence_band_top_eV": {"+1": -0.52, "0": null}, "formation_energy_with_fermi_level_in_mid_gap_eV": 0.4, "growth_for_these_energies": {"favours_the_defect": "most", "chemical_potentials_from_elements_at_0_K_eV": {"H": -0.98}, "in_equilibrium_with": ["elemental Rh", "solid Ba₅Sb₂O₁₀ (structure by analogy)", "solid Ba(OH)₂ from the Materials Project"]}}, "ground_state": {"method": "r²SCAN", "program": "our DFT code", "energy_above_hull_meV_per_atom": 0, "magnetic_order": "none"}, "notes_on_the_results": {"notes": ["Aligned by the mean electrostatic potential, HSE06's valence-band top lies 0.99 eV below r²SCAN's, and its conduction-band bottom 0.44 eV above r²SCAN's, whose gap is 0.42 eV with the supercell's settings. These values leave out spin–orbit coupling, which narrows the ground state's gap by 0.02 eV. Unless it is said below, a deep level stays put while those edges move, so its depth changes by that edge's shift.", "The formation energies and levels are from single points in our DFT code with r²SCAN, at the same k-point, on the structures that VASP relaxed: the perfect cell's and the defect's at charges of +1, 0 and −1. The elements' energies are our DFT code's too, as the chemical potentials are. The structures, the spins, the orbitals that decide which states count and the band masses are VASP's. So are r²SCAN's own gap and band edges above.", "The level (+1/0) isn't settled: at a charge of 0, not every starting structure settled in the search for a distortion that traps its electron. It isn't known whether the defect can turn negative.", "At a charge of +1, it has 1 O at 0.98 Å.", "From H₂ gas at 1000 K and 1 bar, whatever else that would form, H⁺ costs −0.80 eV with the Fermi level at the valence-band top.", "These further numbers aren't settled. By r²SCAN's own states, at +1, 0 and −1, (+1/0) lies 1.82 eV inside the conduction band.", "These numbers aren't settled, and are only for information. With the Fermi level at the valence-band top, the formation energy came out at 1.27 eV or less at a charge of 0. A bound isn't a run's energy, but that of the next charge with a weakly bound carrier added.", "With the Fermi level at the valence-band top, the formation energy is 4.36 eV at a charge of −1. By these runs that charge is never stable, and in a larger cell the defect may not keep it.", "H₂ and O₂ are taken as no richer than at 1000 K and 1 bar, and all else is at 0 K. Steam and hydrogen's other gaseous compounds are counted only as solids at 0 K, so in a crystal that hydrogen reduces easily the true formation energy is higher. With the Fermi level less than 0.52 eV above the valence-band top its energy is below zero, so it would form until it had pushed the Fermi level back.", "The remaining notes are on the crystal's structure and ground state.", "In our tests on compounds of Rh, Ir, Pd, Pt or Au with oxygen or a halogen, so narrow a gap in r²SCAN was typically 45 to 65% narrower than HSE06's, which may itself be too wide."]}, "run_times": {"this_property": ["Our DFT code, r²SCAN single point (14 atoms, 48 k-points): 5 s on 4 vCPUs (AMD EPYC).", "Our DFT code, HSE06 single point with band energies (14 atoms, 90 k-points, bands at 4 k-points): 2.3 min on 16 vCPUs (Intel Xeon).", "Our DFT code, r²SCAN single point with band energies (14 atoms, 90 k-points, bands at 4 k-points): 10 s on 4 vCPUs (AMD EPYC).", "Our DFT code, r²SCAN DFPT Γ-point phonons, permittivity and Born charges with their ground state (14 atoms, 200 k-points, further k-points of its own for the field's response): 98 s on 16 vCPUs (AMD EPYC).", "pydefect, finite-size charge corrections, 12 runs: 2 s each on 4 vCPUs, summing to 24 s.", "Our DFT code, r²SCAN single point, 4 runs (1 k-point): from 43 s (84 atoms) to 1.8 min (85 atoms, spin-polarised) on 4 vCPUs (Intel Xeon), summing to 4.0 min.", "Its runs, timed or not, include those on the perfect crystal, and any on an element, but not those behind its hull of competing phases."]}}